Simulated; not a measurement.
{"formula": "C9H9NO2", "space_group": "P-1", "property": "electric field gradients and quadrupole couplings", "method": {"name": "r²SCAN+rVV10", "program": "dft", "known_error": "In our tests on 74 crystals, 83 quadrupole couplings of various elements lay typically 10% from the measured ones, and within 25% four times in five, though small ones can be far off."}, "notes": ["The gradients are for atoms at rest. Vzz is the tensor's principal value of largest size. A coupling is the size of eQVzz/h, for the isotope's tabulated quadrupole moment Q (Stone, IAEA, INDC(NDS)-0833, 2021). A site's number counts its element's sites in the structure's order.", "Our tests had no ²H, and no ¹⁴N in a molecule. Where water or a CH₃, NH₃ or NH₄ group turns, a measured coupling is an average, and can be far smaller.", "The remaining notes are on the crystal's structure and ground state.", "In a crystal of molecules, the gap in r²SCAN+rVV10 was typically 35 to 45% narrower than by G₀W₀ in our tests."], "caution": "Some of these results are doubtful; see the notes after them.", "structure": {"cell": {"a": 7.114, "b": 7.891, "c": 8.151, "alpha": 61.98, "beta": 81.83, "gamma": 65.18}, "sites": [["C", "2i", 0.0221, 0.3952, 0.273], ["C", "2i", 0.066, 0.792, 0.3582], ["C", "2i", 0.1142, 0.0991, 0.5787], ["C", "2i", 0.1569, 0.196, 0.3927], ["C", "2i", 0.1591, 0.4964, 0.6642], ["C", "2i", 0.2018, 0.5913, 0.4782], ["C", "2i", 0.236, 0.797, 0.9088], ["C", "2i", 0.2615, 0.8826, 0.7033], ["C", "2i", 0.2994, 0.284, 0.8035], ["H", "2i", 0.0564, 0.4689, 0.1293], ["H", "2i", 0.1028, 0.8644, 0.215], ["H", "2i", 0.0813, 0.7967, 0.9401], ["H", "2i", 0.252, 0.8983, 0.9577], ["H", "2i", 0.2984, 0.1153, 0.3436], ["H", "2i", 0.3399, 0.512, 0.4236], ["H", "2i", 0.3533, 0.6382, 0.9823], ["H", "2i", 0.4337, 0.9709, 0.1549], ["H", "2i", 0.4996, 0.2159, 0.6103], ["O", "2i", 0.2586, 0.2159, 0.9703], ["O", "2i", 0.4015, 0.7793, 0.6392], ["N", "2i", 0.4679, 0.1715, 0.7459]], "relaxed_in": "r²SCAN+rVV10", "starting_structure": "a measured one from the Crystallography Open Database"}, "values": {"sites": {"C1": {"Vzz_1e21_V_per_m2": 3.45, "asymmetry": 0.13}, "C2": {"Vzz_1e21_V_per_m2": 3.15, "asymmetry": 0.07}, "C3": {"Vzz_1e21_V_per_m2": 2.63, "asymmetry": 0.38}, "C4": {"Vzz_1e21_V_per_m2": 3.46, "asymmetry": 0.09}, "C5": {"Vzz_1e21_V_per_m2": 2.6, "asymmetry": 0.52}, "C6": {"Vzz_1e21_V_per_m2": 3.09, "asymmetry": 0.05}, "C7": {"Vzz_1e21_V_per_m2": 0.69, "asymmetry": 0.94}, "C8": {"Vzz_1e21_V_per_m2": 5.14, "asymmetry": 0.19}, "C9": {"Vzz_1e21_V_per_m2": 3.68, "asymmetry": 0.35}, "H1": {"Vzz_1e21_V_per_m2": 2.9, "asymmetry": 0.02, "isotope": "2H", "quadrupole_coupling_size_MHz": 0.2, "highest_NQR_line_MHz": 0.151}, "H2": {"Vzz_1e21_V_per_m2": 2.91, "asymmetry": 0.07, "isotope": "2H", "quadrupole_coupling_size_MHz": 0.201, "highest_NQR_line_MHz": 0.154}, "H3": {"Vzz_1e21_V_per_m2": 2.66, "asymmetry": 0.03, "isotope": "2H", "quadrupole_coupling_size_MHz": 0.184, "highest_NQR_line_MHz": 0.139}, "H4": {"Vzz_1e21_V_per_m2": 2.72, "asymmetry": 0.03, "isotope": "2H", "quadrupole_coupling_size_MHz": 0.188, "highest_NQR_line_MHz": 0.143}, "H5": {"Vzz_1e21_V_per_m2": 2.96, "asymmetry": 0.04, "isotope": "2H", "quadrupole_coupling_size_MHz": 0.205, "highest_NQR_line_MHz": 0.156}, "H6": {"Vzz_1e21_V_per_m2": 2.8, "asymmetry": 0.08, "isotope": "2H", "quadrupole_coupling_size_MHz": 0.193, "highest_NQR_line_MHz": 0.149}, "H7": {"Vzz_1e21_V_per_m2": 2.84, "asymmetry": 0.02, "isotope": "2H", "quadrupole_coupling_size_MHz": 0.196, "highest_NQR_line_MHz": 0.148}, "H8": {"Vzz_1e21_V_per_m2": 2.84, "asymmetry": 0.19, "isotope": "2H", "quadrupole_coupling_size_MHz": 0.196, "highest_NQR_line_MHz": 0.157}, "H9": {"Vzz_1e21_V_per_m2": 3.38, "asymmetry": 0.17, "isotope": "2H", "quadrupole_coupling_size_MHz": 0.233, "highest_NQR_line_MHz": 0.185}, "O1": {"Vzz_1e21_V_per_m2": -14.1, "asymmetry": 0.44, "isotope": "17O", "quadrupole_coupling_size_MHz": 8.7, "highest_NQR_line_MHz": 2.52}, "O2": {"Vzz_1e21_V_per_m2": -17.8, "asymmetry": 0.22, "isotope": "17O", "quadrupole_coupling_size_MHz": 11.0, "highest_NQR_line_MHz": 3.28}, "N": {"Vzz_1e21_V_per_m2": -6.04, "asymmetry": 0.32, "Vzz_axis": "at 90° to the line to its nearest atom, an H", "isotope": "14N", "quadrupole_coupling_size_MHz": 2.99, "highest_NQR_line_MHz": 2.48}}}, "ground_state": {"method": "r²SCAN+rVV10", "program": "dft", "energy_above_hull_meV_per_atom": 154, "magnetic_order": "none"}, "notes_on_the_results": {"notes": ["By Löwdin's projections, N's p orbital along the axis of Vzz holds 1.63 electrons, and the two across it 1.30 each on average. These counts move charge from anions to cations, so they compare only between sites with like neighbours, and to about 0.03 electron. In our tests such counts followed large changes of a gradient, but not always those of about 10%.", "Where the asymmetry is near 1, Vzz's sign and axis say little.", "The remaining notes are on the crystal's structure and ground state.", "Its volume ends 5% smaller than in the measured structure from which it began. The calculation leaves out thermal and zero-point expansion."]}, "run_times": {"this_property": ["r²SCAN+rVV10 single point with electric field gradients (42 atoms, 120 k-points): 21 s on 16 vCPUs (Intel Xeon).", "r²SCAN+rVV10 single point (42 atoms, 120 k-points): 30 s on 16 vCPUs (Intel Xeon).", "Together these used 14 vCPU-minutes."]}}